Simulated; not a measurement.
{"film": "amorphous In–Al oxide (In:Al = 2:1)", "atoms_in_a_cell": {"In": 40, "Al": 20, "O": 90}, "method": "Plane-wave PAW calculations in our DFT code, on periodic amorphous cells of 52 to 72 metal atoms, which a learned potential quenched and r²SCAN relaxed. The other methods are single points there, and the nuclei are at rest. DD-PBE0 has 1/ε∞ of exact exchange, and HISS is a double range-separated hybrid. DD-RSH-CAM has Thomas and Fermi's range here, counting any filled outer d shells, which isn't fitted to ε(q) as the published method's is. In the gaps that share is 0.284 and that range 1.25 Å⁻¹, while for ε∞ DD-PBE0's share is 1.11 over r²SCAN's ε∞ of the cell. The structures are from the one k-point (¼, ¼, ¼), and the levels and masses from a 2×2×2 mesh that includes Γ. Permittivities are by perturbation theory, with the field on a shifted 2×2×2 mesh in r²SCAN, and at that one k-point in DD-PBE0, which lowered a hybrid's ε∞ by 1% in a cell of InGaZnO₄. The middle of the smooth cutoff is at 540 eV, or 510 in the hybrids and 570 in TASK, and the ageing's trials were at 330.", "film's_making": "The film is modelled by 6 cubic and periodic cells of 150 atoms, with no surface and no hydrogen of their own. They're fully oxidised (In at +3, Al at +3), so no cation dopes them, and they have no carriers. A learned potential cooled each from a melt, at 30 K/ps from 1,900 to 700 K, at no pressure. Its cations began mixed at random, and cells so small can't show whether they would separate. r²SCAN relaxed the cells to zero pressure, though a cube keeps a shear stress, mostly of 1 to 2 GPa, and aged them: it put a vacancy (neutral, and +2) or a proton at each O, or a hydride beside each metal atom, relaxed, undid that and relaxed again, and kept forms that were over 0.04 eV lower with no O–O or metal–metal bond. A wider search can still find lower ones. A sputtered or ALD film isn't made so, and its structure may differ.", "definitions": "The gap is from the highest filled level to the lowest empty one. The former is a localised tail state, so it isn't a Tauc gap. An edge's zero is the electrostatic potential within 0.5 Å of the O nuclei, less the free atom's, as a mean. It depends on the PAW datasets, so only changes between films in one method mean anything. Those aren't band offsets, since the zero moves with O's neighbours, as a core level does. The mass is the mean of three at the conduction band's minimum, with no carriers. The ions' part is harmonic and at fixed strain, and one soft mode can raise it greatly, so a film's is its cells' median. A metal atom is bonded to each O within 2.65 Å for In and 2.35 Å for Al. The number of atoms that a state is spread over is the inverse of the sum of their shares' squares. Bragg strength is the mean of the three largest |⟨exp(ik·r)⟩|², and crystal-like atoms are counted by Steinhardt's q₆, each for the more ordered of the cations and the anions. A cell that passed 0.35 or 25% was dropped.", "known_errors": "The following tests are of the same methods in amorphous In–Ga–Zn oxides, and not in this film. In one cell of InGaZnO₄, Γ alone gave gaps within 0.05 eV (1.1%) of this mesh's in r²SCAN, TASK, HSE06, PBE0, DD-RSH-CAM and G₀W₀, and finer meshes raised r²SCAN's ε∞ by 0.4%. G₀W₀'s gap there, at Γ, was 21% wider from HSE06 than from r²SCAN. Before any ageing, eight cells of InGaZnO₄ that were three times as large had mean gaps at Γ 11 ± 4% narrower in r²SCAN and 7 ± 2% in HSE06 than eight of 168 atoms (with standard errors). So the gap isn't converged in size, probably since a larger cell holds a deeper tail state. In r²SCAN those cells were 1.3 ± 0.8% denser, and their mean bonds 0.1 to 0.2% longer. For ten cells drawn at random across the films, r²SCAN in VASP (at 600 eV, with its own PAW datasets) gave gaps at Γ 1.2 to 2.7% narrower than our DFT code's, and pressures of 0.8 to 1.1 GPa, which our DFT code's stiffnesses turn into 0.8 to 1.2% more volume. With harder datasets, at 750 eV and Γ alone, one of them had −0.6 GPa.", "lab_check": "Measured amorphous oxides with Sn, Si or Mg were compared with the nearest of our films, or with a mean of two. Films with W, Al, Hf or any other added cation weren't checked, nor were any masses, edges or permittivities. Four densities, of In–Si and In–Sn oxides, were 7.2% off in r²SCAN (root mean square), and their changes by 60% of the measured ones, which misses our bars of 5 and 50%. In–Si's three were 5 to 9% too high and In–Sn's 4% too low, but they were measured in different ways. With no bar set, ours were 16 and 21% denser than an ALD Sn–Zn oxide and SnO₂ from solution. The peaks of nine In–O, Sn–O and Zn–O bond lengths were 0.8% off (root mean square), within our bar of 2%. Against six measured gaps of oxides with Sn or Mg, HSE06's were 17 to 45% too narrow (31% on average), which misses our bar of 15%, r²SCAN's 63% and TASK's 36%, while DD-RSH-CAM's were on average 18% too wide. HISS's and DD-PBE0's were 12 and 15% off, either way (root mean squares). No method gave the changes from film to film better than guessing none, though the papers' ways of reading a gap differ by about as much as their films do. A measured gap is an extrapolated onset, which leaves out the tail states that set these.", "cell": 2, "structure_in_r²SCAN": {"cube's_side_Å": 12.3794, "positions_Å": ["In 3.970 1.520 1.788", "In 4.229 10.341 12.210", "In 1.971 9.001 1.308", "In 2.845 3.618 4.540", "In 8.945 8.702 8.353", "In 11.154 5.232 0.576", "In 9.186 2.417 7.808", "In 7.818 6.371 1.712", "In 10.911 8.488 0.138", "In 3.457 11.514 9.041", "In 5.546 8.727 2.796", "In 3.744 9.307 5.931", "In 1.685 0.252 12.284", "In 8.645 5.524 7.708", "In 0.592 2.051 2.465", "In 0.799 9.689 7.957", "In 0.585 0.525 9.125", "In 8.183 3.887 10.915", "In 1.758 0.060 5.817", "In 11.314 7.131 6.531", "In 4.709 1.771 10.607", "In 7.985 9.636 0.399", "In 5.300 0.909 4.963", "In 2.093 6.208 7.115", "In 12.365 3.786 8.063", "In 5.594 4.020 0.407", "In 6.165 3.865 6.135", "In 2.352 4.024 0.516", "In 11.636 11.437 3.182", "In 10.529 11.389 10.845", "In 0.877 6.685 10.782", "In 11.593 2.318 11.542", "In 3.787 8.196 9.296", "In 7.425 6.995 11.080", "In 6.859 10.495 5.965", "In 9.582 1.042 1.607", "In 3.137 2.448 7.439", "In 6.720 10.635 9.776", "In 8.870 0.911 5.078", "In 4.681 4.929 9.489", "Al 0.955 9.684 10.908", "Al 7.858 7.481 5.052", "Al 10.590 5.542 9.834", "Al 12.280 8.470 3.316", "Al 7.815 11.431 2.958", "Al 7.013 3.089 2.933", "Al 8.275 0.971 10.817", "Al 6.018 6.869 7.091", "Al 5.657 5.840 3.863", "Al 6.344 0.019 0.364", "Al 3.253 11.399 3.072", "Al 9.969 9.809 5.486", "Al 0.254 5.042 4.648", "Al 10.153 3.639 2.994", "Al 6.180 0.742 7.639", "Al 10.510 6.434 3.529", "Al 10.896 12.107 7.140", "Al 2.731 6.923 3.928", "Al 4.668 7.021 12.332", "Al 11.876 2.038 5.317", "O 12.220 0.247 11.253", "O 10.200 6.824 8.372", "O 1.869 5.412 4.009", "O 9.651 1.315 11.903", "O 9.759 11.469 5.974", "O 0.635 8.315 12.222", "O 4.607 10.011 10.072", "O 0.267 9.918 2.214", "O 11.625 0.594 1.766", "O 6.402 10.722 11.992", "O 11.309 3.354 1.624", "O 7.090 7.320 3.406", "O 7.611 0.088 1.545", "O 10.366 2.267 4.221", "O 2.969 7.404 5.596", "O 5.304 6.829 10.623", "O 8.764 7.705 0.301", "O 2.804 4.306 6.618", "O 2.609 3.035 2.456", "O 2.432 0.507 7.822", "O 0.730 7.808 7.292", "O 4.621 0.122 3.226", "O 0.165 11.441 6.921", "O 5.978 3.715 10.688", "O 0.188 0.557 4.468", "O 0.872 5.337 0.053", "O 8.555 5.657 9.868", "O 11.553 9.609 10.582", "O 12.375 5.424 9.408", "O 10.521 9.101 7.015", "O 2.711 10.912 4.699", "O 2.044 10.557 12.114", "O 5.963 5.287 7.863", "O 8.336 9.220 5.141", "O 5.870 2.463 1.778", "O 9.632 5.424 2.176", "O 9.908 10.371 0.313", "O 3.676 3.113 9.327", "O 10.270 4.150 8.425", "O 6.374 6.327 5.446", "O 1.290 10.936 9.568", "O 6.858 2.363 4.543", "O 10.581 1.430 6.571", "O 11.250 9.629 4.319", "O 11.147 7.549 2.188", "O 0.134 5.249 6.447", "O 2.207 0.148 2.050", "O 2.922 9.935 7.687", "O 3.049 6.206 9.028", "O 5.397 11.915 6.577", "O 5.572 0.186 9.212", "O 7.384 5.171 0.009", "O 7.194 12.014 4.493", "O 1.663 7.989 3.075", "O 4.830 4.391 4.596", "O 3.898 2.713 12.357", "O 12.032 7.016 4.497", "O 0.606 2.196 6.813", "O 2.990 0.490 10.604", "O 9.503 11.955 3.238", "O 4.605 12.354 0.432", "O 8.474 11.697 10.378", "O 11.005 6.643 11.322", "O 10.357 4.108 11.250", "O 10.871 12.285 8.870", "O 3.534 8.320 12.316", "O 7.218 9.936 2.323", "O 8.660 2.825 2.357", "O 7.533 10.232 7.901", "O 5.311 2.188 7.060", "O 4.951 8.121 7.551", "O 1.060 2.286 0.292", "O 8.337 2.263 9.663", "O 6.715 1.242 11.569", "O 8.175 3.891 6.627", "O 0.582 3.195 4.369", "O 5.459 9.390 4.830", "O 1.742 8.415 9.887", "O 0.172 2.469 9.665", "O 6.086 7.642 0.815", "O 11.038 4.803 3.997", "O 6.649 4.831 2.741", "O 4.369 6.909 3.230", "O 9.455 6.770 4.948", "O 4.042 5.435 0.386", "O 7.827 0.983 7.061", "O 7.910 8.819 10.212", "O 3.237 1.645 5.314", "O 7.749 7.380 7.129", "O 3.830 9.991 2.104"], "greatest_shear_stress_from_being_held_cubic_GPa": 1.2}, "network_in_r²SCAN": {"percent_of_atoms_by_their_number_of_bonds": {"In": {"4": 2, "5": 50, "6": 42, "7": 5}, "Al": {"4": 55, "5": 40, "6": 5}, "O": {"3": 56, "4": 44}}, "bonds'_quartiles_Å": {"In–O": [2.113, 2.157, 2.219], "Al–O": [1.762, 1.802, 1.848]}, "percent_of_linked_polyhedra_that_share": {"a corner": 75, "an edge": 24, "a face": 1}, "radius_of_a_cell's_widest_void_to_the_nuclei_Å": 2.4, "Bragg_strength": 0.15, "percent_of_crystal-like_atoms": 0, "mean_Bader_charges_e": {"In": 1.95, "Al": 2.57, "O": -1.44}}, "edge_states_in_HSE06": {"highest_filled": {"atoms_that_it_is_spread_over": 4, "percent_on": {"In": 3, "Al": 1, "O": 96}}, "lowest_empty": {"atoms_that_it_is_spread_over": 123, "percent_on": {"In": 40, "Al": 6, "O": 54}}}, "warnings_on_these_values": ["permittivities: soft_polar_mode", "DD-PBE0's ε∞: coarse_field_mesh"], "values": {"gap, in eV": {"r²SCAN": 1.63, "TASK": 2.62, "HSE06": 2.62, "HISS": 3.57, "DD-PBE0": 3.65, "DD-RSH-CAM": 4.37}, "valence edge against a reference at the O atoms, in eV": {"r²SCAN": -10.48, "TASK": -11.04, "HSE06": -11.21, "HISS": -12.26, "DD-PBE0": -11.86, "DD-RSH-CAM": -12.62}, "conduction edge against a reference at the O atoms, in eV": {"r²SCAN": -8.85, "TASK": -8.42, "HSE06": -8.59, "HISS": -8.69, "DD-PBE0": -8.21, "DD-RSH-CAM": -8.25}, "electron's effective mass, in m₀": {"r²SCAN": 0.269, "TASK": 0.325, "HSE06": 0.283}, "optical permittivity ε∞": {"r²SCAN": 3.87, "DD-PBE0": 3.53}, "ions' part of the static permittivity": {"r²SCAN": 9.8}, "density, in g/cm³": {"r²SCAN": 5.75}, "mean In–O bond, in Å": {"r²SCAN": 2.184}, "mean Al–O bond, in Å": {"r²SCAN": 1.821}, "mean number of bonds of In": {"r²SCAN": 5.5}, "mean number of bonds of Al": {"r²SCAN": 4.5}, "mean number of bonds of O": {"r²SCAN": 3.44}}, "ageing_in_r²SCAN": {"trials": 694, "distinct_lower_forms_found,_summed_over_their_rounds": 7, "lower_forms_taken": 2, "each_cell's_fall_in_energy_eV": [0.63], "like_trials_afterwards_at_random_sites": 24, "falls_of_over_0.04_eV_in_those": []}, "note_on_the_runs": "A run of the ageing, or of its test, holds up to about 50 relaxations, of which only the longest gives the steps and atoms below. A figure in a warning there is one run's.", "run_times": ["anneals by molecular dynamics, and relaxations with a learned potential, and not DFT, 3 runs (150 atoms): 98 to 925 s each on one shared H100.", "r²SCAN relaxation of the atoms and the volume, in our DFT code, 3 runs (150 atoms): 27 to 32 s each on 16 vCPUs (AMD EPYC).", "rough r²SCAN relaxations that age the cell, in our DFT code, 232 runs (149 to 151 atoms): 119 to 882 s each on 8 vCPUs (AMD EPYC, Intel Xeon).", "r²SCAN relaxations of the ageing's lower forms, in our DFT code, 2 runs (150 atoms): 35 to 163 s each on 16 vCPUs (AMD EPYC).", "permittivities by perturbation theory, in r²SCAN and then DD-PBE0, in our DFT code (150 atoms): 61 s on one H100.", "single points in r²SCAN, TASK, HSE06, HISS, DD-PBE0, DD-RSH-CAM, with the search for lower states, in our DFT code (150 atoms): 3,583 s on 32 vCPUs (AMD EPYC).", "effective masses by perturbation theory, in r²SCAN, TASK and HSE06, in our DFT code (150 atoms): 197 s on 32 vCPUs (AMD EPYC).", "r²SCAN relaxations that test the cell's ageing, in our DFT code (149 atoms): 2,109 s on 16 vCPUs (Intel Xeon)."]}